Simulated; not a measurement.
{"formula": "La2Fe2Al", "space_group": "Cmmm", "property": "magnetic ground state among collinear orders", "method": {"name": "r²SCAN", "program": "dft", "known_error": "On metals of V to Ni other than oxides and halides in our tests, it told rightly whether a magnet has a net moment or is an antiferromagnet in 82 of 96, made strong magnets' net moments 14% too large on average, and gave moments to 13 of 22 that have no magnetic order. Its competing phases and elements may have used any of our builds. Put on one zero, their energies agreed within 0.13 meV per atom in nine of ten, but about one magnetic run in fifty ended in another state."}, "notes": ["The moments are spins alone, and a site's is that within a sphere whose radius is about 0.4 of its atom's shortest bond.", "r²SCAN puts the magnetic metals Cr, Fe and Co too low in energy beside many of their compounds, so one that has been made can seem unstable, most of all where that element is among its competing phases.", "Plain r²SCAN's moments in the antiferromagnetic metals that we tested were about right where the measured ones are large, but 1 to 2 μB too high where those are about 2 μB or less. Plain r²SCAN also gives moments, small or large, to many metals that have no magnetic order."], "caution": "Some of these results are doubtful; see the notes after them.", "values": {"magnetic_order": "antiferromagnetic", "kind_of_order_is_decided_in_this_method": false, "net_moment_μB_per_formula_unit": 0.0, "site_moments_μB": {"La": [0.2, -0.2, 0.0], "Fe": [2.55, -2.55], "Al": [0.06, -0.06]}, "list_of_orders": [{"order": "the ground state's order (spins opposed in none of the Fe–Fe pairs at 2.39 Å, half at 4.42 Å and none at 5.46 Å)", "energy_meV_per_magnetic_atom": -2.0}, {"order": "parallel spins", "energy_meV_per_magnetic_atom": 0}, {"order": "spins opposed in none of the Fe–Fe pairs at 2.39 Å, all at 4.42 Å and none at 5.46 Å", "energy_meV_per_magnetic_atom": 24}, {"order": "spins opposed in none of the Fe–Fe pairs at 2.39 Å, all at 4.42 Å and all at 5.46 Å", "energy_meV_per_magnetic_atom": 32}, {"order": "spins opposed in all of the Fe–Fe pairs at 2.39 Å, none at 4.42 Å and none at 5.46 Å", "energy_meV_per_magnetic_atom": 292}]}, "structure": {"cell": {"a": 3.766, "b": 13.825, "c": 4.436}, "sites": [["La", "4i", 0, 0.131, 0], ["Fe", "4j", 0, 0.3031, 0.5], ["Al", "2c", 0.5, 0, 0.5]], "relaxed_in": "r²SCAN", "starting_structure": "a guess, made by putting other elements into a known structure and scaling its cell"}, "ground_state": {"method": "r²SCAN", "program": "dft", "energy_above_hull_meV_per_atom": 232}, "notes_on_the_results": {"notes": ["By their coarse meshes of k-points, the list's energies can be several meV off.", "The magnetic order is undecided, since the lowest states are too close to rank with confidence. One of them has a net moment of 3.8 μB per formula unit, and the values are for another. Spins are parallel out to 3.77 Å, and opposed in half of the Fe–Fe pairs at 4.44 Å and in half at 5.04 Å. The spins form (001) layers 4.4 Å apart, two up and two down.", "This is the lowest state found from 19 collinear starts. The list's distances and energies, per Fe, are from rougher runs with fewer k-points, on the structure relaxed from parallel spins. With the two compared states relaxed and with the full k-points, this state lies 2.0 meV per Fe below parallel spins. The list leaves out further states, from +41 up."]}}